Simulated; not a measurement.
{"property": "capture of carriers at a defect's level", "host": "rock-salt MgO", "formula": "MgO", "space_group": "Fm-3m", "defect": "Cd on a site of Mg", "symbol": "Cd_Mg", "level": "(+1/0)", "series": ["Capture at the levels of Cd_Mg in rock-salt MgO", "Capture at the (+1/0) level of Cd_Mg in rock-salt MgO, alone and with a neighbouring defect", "Capture at the (+1/0) level of defects on a site of Mg in rock-salt MgO", "Capture at the (+1/0) level of Cd on a cation's site, in several hosts"], "method": "Every value is calculated by DFT, and not measured, in our plane-wave PAW DFT code. Each is under its method's name: the screened hybrid HSE06; DD-r²SCAN, which is r²SCAN with a share of 1/ε∞ = 0.333 of unscreened exact exchange; the middle-range hybrid HISS; or plain r²SCAN, whose gap is too narrow. The cell has 160 sites, on r²SCAN's lattice, with one mean-value k-point and smooth cutoffs centred on 510 eV (HSE06 and HISS) and 540 eV (DD-r²SCAN and r²SCAN). Each charge's start came from a search of many sites, shapes and spins in r²SCAN and HSE06. HSE06 relaxed those starts. To find two states that a downhill path joins, one charge's structure is then given the other charge and relaxed. Each method relaxed both states at those spins, and followed each along the line through the minima, with closed shells kept unpolarised. Lower electronic states were searched for at both minima's structures, and not at the other points. The points take a looser SCF tolerance than the default, which moved a test's energy by under 0.2 meV. Where the carrier leaves its orbital on the defect, the difference of the two curves is extended as a straight line. Levels have Kumagai and Oba's correction (Phys. Rev. B 89, 195205), and count from that method's own band edges. The ions beyond the cell are added, as a second vibration that a point charge displaces, to the relaxation energies, Huang–Rhys factors, light, barriers and cross-sections. Cross-sections follow Alkauskas, Yan and Van de Walle (Phys. Rev. B 90, 075202), on each method's anharmonic curves. All take HSE06's electron–phonon coupling with the bands within 26 meV of the edge, uncorrected for the cell's charge, and a point charge's Sommerfeld factor at HSE06's harmonic mean mass. That analysis is by our own code. There is no spin–orbit coupling, dispersion term, vibrational entropy or narrowing of the gap by vibrations.", "lab_check": {"result": "This kind missed most of the marks that were set before it was compared with measurements. Only its levels passed. The figures are HSE06's, mostly for Si, Ge and GaN, and no gate oxide or silicon nitride was checked.", "levels": "Passed in HSE06 and DD-r²SCAN, and missed in the other two. 55 of 57 were found, and missed by 0.13 eV on average (10% of the gap), and by up to 0.67. DD-r²SCAN's missed by 0.13, HISS's by 0.18 and r²SCAN's by 0.28. Differences within a host missed by 0.14 eV, which is 90% of their mean size, though those over 0.2 eV had the right sign in 93% of pairs. The only three in oxides (Ga₂O₃ and ZnO) were all about 0.4 eV too shallow (34 to 71% of their depth). HSE06's gaps of GaN and AlN are 8% too narrow, and the other hybrids' 5 to 16% too wide. Oxides' gaps may be further off.", "relaxation_energies": "Missed. 20 were too large by 0.17 eV on average (53% of the measured mean), as an offset and not a factor, and the other hybrids' were larger still. In GaN about 0.07 eV of that comes from how the measured ones are defined. Changes within a host were good to 28%, and those over 0.1 eV had the right sign in 96% of pairs. Ten phonon energies were 37% too low, largely as they leave out the ions beyond the cell.", "light": "Missed. All 16 energies were too low, by 0.45 eV on average (17%; DD-r²SCAN's missed by 12% and HISS's by 11%) and by up to 1.3 in ZnO, though changes over 0.2 eV within a host all had the right sign. Ten widths in GaN were within 11% on average, but their order was unreliable.", "cross_sections": "Missed badly. 30 of 44 got a value. The 16 that release under three times their relaxation energy were off by a median factor of 10, and by up to 10⁵. The other 14 were off by a median factor of about 6,000, and by up to 10¹⁰ or more, nearly all too low, as were all 7 at attractive centres.", "barriers": "Missed. The cross-sections' own had a value for only 11, which missed by 0.02 eV on average, or as much as their size. Of the 16 classical barriers on the curves, 8 were under 0.1 eV, and the rest were 0.12 to 2.3 eV. So a high barrier or a small cross-section here doesn't show that the real capture is slow."}, "known_error": "A random sample, of 69 levels of 25 defects, was repeated in HSE06 in a cell about twice as large, at one k-point. In gaps over 2 eV the levels moved by 0.3% of the gap on average, the relaxation energies by 1.5% of their mean and the barriers by 5% of theirs. In narrower gaps those were 1.3%, 7% and 27%, the last mostly in a few cases. Cross-sections typically moved under twofold, but at worst by over 10⁵ (in Ge). By the later, fuller set of those repeats, about one in nine distances between the minima, and one in seven Huang–Rhys factors, moved by 10% or more. Searching 26 crossings in all coordinates changed their barriers by about 20% of their mean, and lowered 5 by over 0.1 eV. In a small cell, VASP's HSE06 repeated 172 sums of the two relaxation energies to 0.3% of their mean in the wider gaps, and to 0.5% in the narrower. In one more it ended in another electronic state, and was 55% higher. A barrier that rests on an extended curve is rough. Searching 47 defects again, with three times the random moves, found a state that was over 0.1 eV lower at 5 of their 154 stable charges (3%), all in oxides.", "definitions": "Q is the mass-weighted distance along the straight line from the higher charge's minimum (x = 0) to the lower's (x = 1). A charge's relaxation energy is its energy at the other's structure above its own minimum. Its phonon energy is from the cell's curvature along Q about that minimum, and its Huang–Rhys factor counts the phonons in its relaxation. A barrier on the curves is the least classical energy at which the two states meet, with the carrier at its band's edge. Tunnelling or a crossing off the line can make a real activation energy far lower, and a repulsive centre's field adds to it. Marcus's is (released − λ)²/4λ, for the mean relaxation energy λ, where the two are within twofold. A capture is inverted if it releases more than the final charge's relaxation energy. Light's energies are vertical ones, between the level and that band's edge. They're given where they lie in the gap and both charges keep the carrier on the defect, and don't show that it glows. A width is at half height, for a Gaussian. It takes one vibration along the line for all those in the cell, and so is narrower than they would give wherever soft and stiff ones both take part. A cross-section is for direct capture by many phonons alone, into one final structure, and is the coefficient over √(3kT/m), with the density-of-states mass. It leaves out capture through excited or hydrogen-like states, other vibrations, Auger capture and light, so a real one can be far larger. The carrier is taken to be in its band, though many oxides trap holes by themselves. A host's atom between the sites, with an empty site beside it, has sometimes just swung aside by about 1 Å, with its bonds whole. A small v is a vacancy.", "notes_with_values_in_HSE06_unless_they_name_another_method": ["Some of these results are doubtful; see the notes after them."], "band_gap_eV": {"HSE06": 6.54, "DD-r²SCAN": 8.62, "HISS": 7.81, "r²SCAN": 5.69}, "level_above_valence_band_eV": {"HSE06": 0.3, "DD-r²SCAN": 1.04, "HISS": 0.55, "r²SCAN": -0.05}, "distance_between_the_minima_u½Å": {"HSE06": 0.93, "DD-r²SCAN": 1.02, "HISS": 1.03, "r²SCAN": 0.7}, "longest_move_of_an_atom_Å": {"HSE06": 0.08, "DD-r²SCAN": 0.08, "HISS": 0.09, "r²SCAN": 0.07}, "part_of_each_relaxation_energy_from_ions_beyond_the_cell_eV": 0.42, "states": [{"charge": 1, "net_spin_μB": 1, "structure_in_HSE06": "One Cd lies on a 6-fold site of Mg, with 6 O at 2.15 to 2.23 Å.", "relaxation_is_a_rough_one_from_an_extended_curve_in": "HSE06 and r²SCAN", "relaxation_energy_eV": {"HSE06": 0.77, "DD-r²SCAN": 0.89, "HISS": 0.88, "r²SCAN": 0.64}, "phonon_energy_meV": {"HSE06": 60, "DD-r²SCAN": 62, "HISS": 62, "r²SCAN": 53}, "Huang_Rhys_factor": {"HSE06": 11.0, "DD-r²SCAN": 12.0, "HISS": 12.0, "r²SCAN": 8.8}}, {"charge": 0, "net_spin_μB": 0, "structure_in_HSE06": "One Cd lies on a 6-fold site of Mg, with 6 O at 2.22 Å.", "relaxation_energy_eV": {"HSE06": 0.9, "DD-r²SCAN": 1.0, "HISS": 1.01, "r²SCAN": 0.7}, "phonon_energy_meV": {"HSE06": 68, "DD-r²SCAN": 68, "HISS": 69, "r²SCAN": 69}, "Huang_Rhys_factor": {"HSE06": 12.0, "DD-r²SCAN": 13.0, "HISS": 13.0, "r²SCAN": 8.7}}], "electron_capture": {"reaction": "Cd_Mg(+1) + e⁻ → Cd_Mg(0)", "centre": "attractive", "energy_released_eV": {"HSE06": 6.24, "DD-r²SCAN": 7.58, "HISS": 7.26, "r²SCAN": 5.74}, "barrier_on_the_curves_eV": {"HSE06": "over 2.5", "DD-r²SCAN": "over 2.5", "HISS": "over 2.5", "r²SCAN": "over 2.5"}, "Marcus's_barrier_eV": {"HSE06": "over 2.5", "DD-r²SCAN": "over 2.5", "HISS": "over 2.5", "r²SCAN": "over 2.5"}, "emitted_light_eV": {"HSE06": 5.34, "DD-r²SCAN": 6.58, "HISS": 6.25, "r²SCAN": 5.04}, "its_width_at_0_K_eV": {"HSE06": 0.64, "DD-r²SCAN": 0.67, "HISS": 0.68, "r²SCAN": 0.59}, "absorbed_light_that_frees_the_carrier_eV": {"DD-r²SCAN": 8.47}, "doubts_on_the_cross_section": "In HSE06 the capture releases over three times its relaxation energy, where one vibration gives far too little, and other routes usually take over. An attractive centre often captures much faster through its hydrogen-like states.", "direct_multiphonon_cross_section_at_300_K_cm²": {"HSE06": "under 1e-24", "DD-r²SCAN": "under 1e-24", "HISS": "under 1e-24", "r²SCAN": "under 1e-24"}, "in_HSE06": {"coupling_eV_per_u½Å": 0.0055, "coupling_taken_at": "Cd_Mg(+1)", "Sommerfeld_factor_at_300_K": 9.9}}, "hole_capture": {"reaction": "Cd_Mg(0) + h⁺ → Cd_Mg(+1)", "centre": "neutral", "energy_released_eV": {"HSE06": 0.3, "DD-r²SCAN": 1.04, "HISS": 0.55, "r²SCAN": -0.05}, "barrier_rests_on_an_extended_curve_in": "DD-r²SCAN and r²SCAN", "barrier_on_the_curves_eV": {"HSE06": 0.08, "DD-r²SCAN": 0.01, "HISS": 0.04}, "Marcus's_barrier_eV": {"HSE06": 0.09, "DD-r²SCAN": 0.0, "HISS": 0.04, "r²SCAN": 0.19}, "emitted_light_eV": {"DD-r²SCAN": 0.16}, "absorbed_light_that_frees_the_carrier_eV": {"HSE06": 1.2, "DD-r²SCAN": 2.04, "HISS": 1.56, "r²SCAN": 0.65}, "direct_multiphonon_cross_section_at_300_K_cm²": {"HSE06": 4.2e-18, "DD-r²SCAN": 4.9e-17, "HISS": 1.9e-17, "r²SCAN": 2.8e-20}, "its_range_among_the_hybrids_in_decades": 1.1, "in_HSE06": {"coupling_eV_per_u½Å": 0.0043, "coupling_taken_at": "Cd_Mg(+1)", "Sommerfeld_factor_at_300_K": 1.0, "coefficient_at_300_K_cm³_per_s": 3.3e-11, "cross_section_cm²": {"150 K": 5e-18, "450 K": 4.4e-18}, "its_activation_energy_near_300_K_eV": 0.0}}, "agreement_between_methods": {"the_level_lies": {"in the gap's lower half": "HSE06, DD-r²SCAN and HISS", "outside the gap": "r²SCAN"}, "the_lower_barrier_on_the_curves_is": {"the hole's": "HSE06, DD-r²SCAN, HISS and r²SCAN"}, "the_electron's_capture_is": {"inverted": "HSE06, DD-r²SCAN, HISS and r²SCAN"}, "the_hole's_capture_is": {"not inverted": "HSE06, HISS and r²SCAN", "inverted": "DD-r²SCAN"}, "range_of_λ_among_the_hybrids_as_percent_of_its_mean": 12}, "atoms_in_HSE06": {"orbital_that_takes_the_carrier": "By Löwdin's projections at x = 0.5 and one k-point, which can make like atoms differ, it has 17% on O2 (mostly p), 17% on O1 (mostly p), 17% on O3 (mostly p), 17% on O4 (mostly p) and 11% on Cd1 (mostly d), and 4% on the half of the atoms that is furthest from the defect.", "bonds_and_near_distances_that_change_most_Å_from_+1_to_0": ["Mg3–O2 2.110 → 2.014", "Mg4–O1 2.110 → 2.014", "O3–Mg2 2.107 → 2.015", "Mg1–O4 2.107 → 2.015", "O1–Cd1 2.148 → 2.223", "O2–Cd1 2.148 → 2.223"], "columns": "atom | place at x = 0, in Å from the defect's middle | move to x = 1, in Å | moments at x = 0 and 1, in μB | Bader charges likewise", "nearest_atoms": ["Cd1 | 0.00 0.00 0.00 | 0.00 0.00 0.00 | 0.13 0.00 | 1.32 1.21", "O1 | 0.00 0.00 2.15 | 0.00 0.00 0.07 | 0.19 0.00 | -1.50 -1.65", "O2 | 0.00 0.00 -2.15 | 0.00 0.00 -0.07 | 0.19 0.00 | -1.50 -1.65", "O3 | 0.00 -2.15 0.00 | 0.00 -0.07 0.00 | 0.18 0.00 | -1.50 -1.65", "O4 | 0.00 2.15 0.00 | 0.00 0.07 0.00 | 0.18 0.00 | -1.50 -1.65", "O5 | 2.23 0.00 0.00 | -0.01 0.00 0.00 | -0.01 0.00 | -1.65 -1.65", "O6 | -2.23 0.00 0.00 | 0.01 0.00 0.00 | -0.01 0.00 | -1.66 -1.65", "Mg1 | 0.00 4.26 0.00 | 0.00 -0.02 0.00 | 0.01 0.00 | 1.74 1.74", "Mg2 | 0.00 -4.26 0.00 | 0.00 0.02 0.00 | 0.01 0.00 | 1.74 1.74", "Mg3 | 0.00 0.00 -4.26 | 0.00 0.00 0.02 | 0.01 0.00 | 1.74 1.74", "Mg4 | 0.00 0.00 4.26 | 0.00 0.00 -0.02 | 0.01 0.00 | 1.74 1.74"]}, "curves_in_HSE06": {"columns": "x | Q in u½Å | the cell's energy in eV above its own minimum, of Cd_Mg(+1) | of Cd_Mg(0). Brackets mark a point that the curve leaves out, as one charge's electrons are changing their state there or before it, and a dash one that wasn't obtained.", "points": ["-2.50 | -2.33 | 2.612 | 5.944", "-1.86 | -1.73 | 1.409 | 3.932", "-1.23 | -1.15 | 0.609 | 2.393", "-0.62 | -0.58 | 0.148 | 1.251", "0.00 | 0.00 | 0.000 | 0.479", "0.25 | 0.23 | 0.023 | 0.270", "0.50 | 0.47 | 0.091 | 0.120", "0.75 | 0.70 | 0.198 | 0.030", "1.00 | 0.93 | (0.332) | 0.000", "1.54 | 1.43 | (0.574) | 0.141", "2.11 | 1.96 | – | 0.605", "2.67 | 2.49 | – | 1.409", "3.25 | 3.03 | – | 2.614"]}, "host_crystal": {"primitive_cell_Å": ["2.1019 -2.1019 0.0000", "-2.1019 0.0000 -2.1019", "2.1019 2.1019 0.0000"], "supercell_matrix": [[1, 4, 5], [-1, -2, 3], [3, -2, -1]], "nearest_image_Å": 12.6, "means_over_directions_in_r²SCAN": {"optical_permittivity": 3.01, "static_permittivity": 9.8, "mean_longitudinal_optical_phonon_meV": 89}, "masses_of_one_band_and_valley_in_HSE06": {"electron": {"density_of_states": 0.36, "harmonic_mean": 0.36}, "hole": {"density_of_states": 2.3, "harmonic_mean": 0.86}}}, "notes_on_the_results": {"notes_with_values_in_HSE06_unless_they_name_another_method": ["In r²SCAN the level lies outside the gap, so one of the two charges would give up its carrier to a band."]}, "run_times": ["HSE06 relaxation and search for lower electronic states in our DFT code, 3 runs (160 atoms): 17 to 39 s each on one H100.", "HSE06 in our DFT code: both charges' relaxations, the points of both curves, and the searches for lower electronic states (160 atoms): 210 s on one H100.", "HSE06 relaxation of the perfect supercell, and band edges in the primitive cell, in our DFT code (160 atoms): 14 s on one H200.", "HSE06 electron–phonon couplings with the band edges in our DFT code (160 atoms): 118 s on one H100.", "DD-r²SCAN in our DFT code: both charges' relaxations, the points of both curves, and the searches for lower electronic states (160 atoms): 221 s on one H100.", "DD-r²SCAN relaxation of the perfect supercell, and band edges in the primitive cell, in our DFT code (160 atoms): 20 s on one H200.", "HISS in our DFT code: both charges' relaxations, the points of both curves, and the searches for lower electronic states (160 atoms): 206 s on one H100.", "HISS relaxation of the perfect supercell, and band edges in the primitive cell, in our DFT code (160 atoms): 35 s on one H200.", "r²SCAN in our DFT code: both charges' relaxations, the points of both curves, and the searches for lower electronic states (160 atoms): 878 s on 32 vCPUs (AMD EPYC 9755).", "r²SCAN relaxation of the perfect supercell, and band edges in the primitive cell, in our DFT code (160 atoms): 13 s on 32 vCPUs (AMD EPYC)."]}